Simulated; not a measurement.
{"formula": "Bi2HfF11", "space_group": "Ibam", "property": "Bader charges", "method": {"name": "r²SCAN, with Bader's analysis of the density", "program": "our DFT code", "known_error": "In our tests on over 100 crystals, our DFT code's and VASP's mean charges of an element differed by 0.01 e in the median, and by about 0.3 e at most, in perchlorates, where our DFT code's match a calculation with all the electrons."}, "notes": ["Sites are numbered by element in the order of the structure's list, and are given only where an element's atoms differ by 0.05 e or more.", "A Bader charge is not an oxidation state: in a salt it's usually smaller, and in an alloy it also counts how the atoms share the space.", "Our own script averages the atoms' charges, and gives any maximum of the density on a bond between two like atoms of a non-metal or metalloid to those atoms.", "Electrons between the atoms, as in an electride, count as an atom's unless the density has a maximum there.", "The values leave out spin–orbit coupling."], "caution": "The crystal's structure or ground state is in some doubt; see the notes after the results.", "structure": {"cell": {"a": 8.157, "b": 10.21, "c": 10.478}, "sites": [["Bi", "8j", 0.1453, 0.3161, 0], ["Hf", "4a", 0, 0, 0.25], ["F", "4d", 0.5, 0, 0], ["F", "8j", 0.1297, 0.7149, 0], ["F", "16k", 0.0938, 0.1682, 0.1507], ["F", "16k", 0.1943, 0.0644, 0.3625]], "relaxed_in": "r²SCAN", "starting_structure": "a calculated one from the Alexandria database"}, "values": {"mean_charges_e": {"Bi": 2.49, "Hf": 2.97, "F": -0.72}, "charges_of_unlike_sites_e": {"F1": -0.67, "F2": -0.68, "F3": -0.74, "F4": -0.74}, "mean_basin_volumes_Å3": {"Bi": 15.5, "Hf": 9.4, "F": 14.7}}, "ground_state": {"method": "r²SCAN", "program": "our DFT code", "energy_above_hull_meV_per_atom": 85, "magnetic_order": "none"}, "notes_on_the_results": {"notes": ["The basins leave out 8% of the cell, where the density is under 0.001 electrons per bohr³.", "The remaining notes are on the crystal's structure and ground state.", "The ground state's Fermi level lies about 0.6 eV below a gap of about 4.8 eV, with 2 holes between them for every 28 atoms.", "By the formula's charges, its Bi has a partly filled s shell, so in the real crystal those ions may split into two valences and open a gap. In our tests BaBiO₃, SrBiO₃ and BiO₂ were metals with one Bi site, but had gaps in lower forms with two."]}, "run_times": {"this_property": ["Our DFT code, r²SCAN single point with Bader charges (28 atoms, 6×6×6 k-mesh): 25 s on 16 vCPUs (AMD EPYC)."]}}